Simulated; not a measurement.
{"formula": "Hf3GeO8", "space_group": "P-43m", "property": "large polarons", "method": {"name": "r²SCAN, by Fröhlich's model and Feynman's solution of it, from the band masses, the Born charges and the vibrations at Γ", "program": "dft", "known_error": "In our tests on six simple semiconductors and halides, the electrons' coupling lay within 20% of the value that follows from measurements in five (listed by Devreese, arXiv:cond-mat/0004497) and was half of it in CuCl (whose measured phonon we took from memory), and holes, edges of d or f bands and compounds of Pb, Bi or Po weren't tested."}, "notes": ["Spin–orbit coupling is left out. Where the edge is made of the p, d or f levels of Hf, it can change a mass severalfold, and the other values change with the mass.", "Masses are in electron masses, at the polar phonons' energy from each band edge, and α is the Fröhlich coupling. The model leaves out short-range forces, which can trap a carrier whatever its α.", "The remaining notes are on the crystal's structure and ground state.", "The gap in r²SCAN is typically 20 to 30% too narrow, by our tests."], "structure": {"cell": {"a": 5.036}, "sites": [["Hf", "3c", 0, 0.5, 0.5], ["Ge", "1a", 0, 0, 0], ["O", "4e", 0.2043, 0.2043, 0.2043], ["O", "4e", 0.6997, 0.6997, 0.6997]], "relaxed_in": "r²SCAN", "starting_structure": "a calculated one from the Alexandria database"}, "values": {"electron_frohlich_coupling": 2.97, "electron_polaron_binding_meV": 223, "electron_polaron_mass_m_e": 3.0, "hole_frohlich_coupling": 5.21, "hole_polaron_binding_meV": 407, "hole_polaron_mass_m_e": null, "mean_longitudinal_polar_phonon_meV": 72}, "ground_state": {"method": "r²SCAN", "program": "dft", "energy_above_hull_meV_per_atom": 13, "magnetic_order": "none"}, "notes_on_the_results": {"notes": ["ε∞ is 4.58 and ε₀ is 19.7, and 1/ε∞ − 1/ε₀, as a mean over directions, is 0.168. The longitudinal polar modes that screen most lie between 42 and 96 meV.", "Electrons, at Γ: the conductivity mass is 1.6, and α uses ⟨√m⟩² = 1.6, over 2 bands. Summed over the polar modes, α is 2.97, and with a mean phonon of 72 meV the length √(ħ/2mω) is 5.7 Å. That is only a few atomic spacings, so the model's values are rough, and the carrier may well trap itself and hop. The polaron is bound by 223 meV, and its mass is 3.0. The bands' mixing, which is left out, would make the polaron heavier.", "Holes, at X: the conductivity mass is 4.6, and α uses ⟨√m⟩² = 5.0, over 2 bands. Summed over the polar modes, α is 5.21, and with a mean phonon of 72 meV the length √(ħ/2mω) is 3.3 Å. The polaron is bound by 407 meV, and its mass is 53. With the band's anisotropy, the coupling is taken to add to the polaron's mass as α = 6.73 would in a round band. The bands' mixing, which is left out, would make the polaron heavier. By direction and band, the masses run from about 1.1 to 23 or more, so one mass stands for them only roughly. The polaron's mass counts as no value, since at so strong a coupling it rises steeply with any error in α, and the carrier may trap itself. At Γ the valence bands are within 0.04 eV of this edge, which a parabola with that conductivity mass wouldn't be, so the holes' values are rough."]}, "run_times": {"this_property": ["r²SCAN DFPT Γ-point phonons, permittivity and Born charges with their ground state (12 atoms, 5×5×5 k-mesh, 5×5×5 k-mesh for the density and further k-points of its own for the field's response): 22 s on 16 vCPUs (AMD EPYC).", "r²SCAN single point with band energies, 2 runs (12 atoms, 5×5×5 k-mesh): 12 s (bands at 49 k-points) and 12 s (bands at 56 k-points) on 4 vCPUs (AMD EPYC).", "Together these used 7.5 vCPU-minutes."]}}